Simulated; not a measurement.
{"formula": "Rb3AsSe4", "space_group": "Pnma", "property": "effective masses", "method": {"name": "r²SCAN+rVV10 without spin–orbit coupling or phonons, as the bare bands' conductivity masses, averaged over each edge's carriers at 300 K", "program": "The DFT code and BoltzTraP2 26.3.1", "known_error": "We have no test on bands as narrow as its holes', whose masses depend strongly on the functional, and whose real carriers often hop as small polarons, while in our tests the electrons' masses of 12 semiconductors were 8% off HSE06's."}, "notes": ["A carrier's mass is the harmonic mean over directions.", "The distance to the next band is the least at one k-point, among the states within 0.1 eV of the edge.", "A density-of-states mass gives the effective density of states at 300 K, and can lie under the conductivity mass where a band isn't parabolic.", "The remaining notes are on the crystal's structure and ground state.", "The gap in r²SCAN+rVV10 is typically 20 to 30% too narrow, by our tests."], "values": {"electron_mass_mₑ": 0.82, "electron_masses_by_direction_mₑ": {"along b": 0.45, "along a": 1.3, "along c": 1.5}, "electron_density_of_states_mass_mₑ": 0.78, "effective_density_of_conduction_states_at_300_K_per_cm3": 1.7e+19, "conduction_bottom_at": "Γ", "distance_to_the_next_conduction_band_eV": 0.16, "hole_mass_mₑ": 3.7, "hole_masses_by_direction_mₑ": {"along b": 2.6, "along a": 4.7, "along c": 5.0}, "hole_density_of_states_mass_mₑ": 3.3, "effective_density_of_valence_states_at_300_K_per_cm3": 1.5e+20, "valence_top_at": "Γ", "distance_to_the_next_valence_band_eV": 0.0}, "structure": {"cell": {"a": 9.631, "b": 11.319, "c": 9.927}, "sites": [["Rb", "4c", 0.1479, 0.25, 0.0902], ["Rb", "8d", 0.0505, 0.5423, 0.305], ["As", "4c", 0.2265, 0.25, 0.5254], ["Se", "4c", 0.0098, 0.25, 0.4185], ["Se", "4c", 0.1948, 0.25, 0.7568], ["Se", "8d", 0.1537, 0.5793, 0.9664]], "relaxed_in": "r²SCAN+rVV10", "starting_structure": "a calculated one from the Materials Project"}, "ground_state": {"method": "r²SCAN+rVV10", "program": "dft", "energy_above_hull_meV_per_atom": 0, "magnetic_order": "none"}, "run_times": {"this_property": ["r²SCAN+rVV10 single point with band energies, 6 runs (32 atoms, 8 k-points): from 17 s (bands at 16 k-points) to 3.5 min (bands at 320 k-points) on 16 vCPUs (AMD EPYC), summing to 11 min.", "BoltzTraP2, band interpolation and Boltzmann transport (32 atoms, 16 bands, 375 irreducible k-points): 7 s on 4 vCPUs (AMD EPYC).", "Together these used 3.0 vCPU-hours."]}}